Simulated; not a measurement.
{"formula": "Li2MoSiN4", "space_group": "I-4", "property": "relaxed structure and formation energy", "method": {"name": "r²SCAN", "program": "dft", "known_error": "On compounds other than oxides and halides in our tests, it missed measured formation enthalpies by 0.06 eV per atom and volumes by 1.6% on average. Its competing phases and elements may have used any of our builds. Put on one zero, their energies agreed within 0.13 meV per atom in nine of ten, but about one magnetic run in fifty ended in another state."}, "notes": ["A learned potential took the relaxation's first steps, and DFT finished it. No distortion of lower symmetry was looked for, except any that an order of spins or orbitals brings, so the crystal may be unstable against one.", "The hull is built from a list of measured and predicted phases of these elements, in the same method. Most of those were relaxed by a learned potential and then loosely by DFT, which in a few left the potential's cell as it was.", "In our tests the cohesive energies of 22 transition metals missed by 0.4 eV per atom on average, and a compound carries its elements' errors in proportion.", "A label such as Li1 counts that element's sites, in the structure's order.", "The formation energy is relative to bcc Li, bcc Mo, diamond Si and N₂ molecules.", "Our list of phases has no other structure of this formula, so none was compared.", "The gap in r²SCAN is typically 20 to 30% too narrow, by our tests."], "structure": {"cell": {"a": 4.649, "c": 8.36}, "sites": [["Li", "2a", 0, 0, 0], ["Li", "2c", 0, 0.5, 0.25], ["Mo", "2b", 0, 0, 0.5], ["Si", "2d", 0, 0.5, 0.75], ["N", "8g", 0.1894, 0.2629, 0.6285]], "relaxed_in": "r²SCAN", "before_relaxation": {"source": "a calculated one from the Alexandria database", "space_group": "I-4", "cell": {"a": 4.697, "c": 8.436}, "sites": [["Li", "2a", 0, 0, 0], ["Li", "2c", 0, 0.5, 0.25], ["Mo", "2b", 0, 0, 0.5], ["Si", "2d", 0, 0.5, 0.75], ["N", "8g", 0.1885, 0.2637, 0.6286]]}}, "values": {"formation_energy_eV_per_atom": -0.879, "energy_above_hull_meV_per_atom": 70, "cohesive_energy_eV_per_atom": 4.96, "band_gap_eV": 2.32, "gap_is_direct": false, "least_direct_gap_eV": 2.4, "density_g_per_cm3": 3.56, "volume_Å3_per_atom": 11.29, "magnetic_order": "none", "dimensions_of_bonding": 3, "is_polar": false, "nearest_neighbours_Å": {"Si–N": 1.74, "Mo–N": 1.85, "Li–N": 2.11}, "neighbours": {"Li1": "4 N at 2.11 Å [LiN₄ tetrahedron, angles 105 to 119°]", "Li2": "4 N at 2.15 Å [LiN₄ tetrahedron, angles 103 to 124°]", "Mo": "4 N at 1.85 Å [MoN₄ tetrahedron]", "Si": "4 N at 1.74 Å [SiN₄ tetrahedron]", "N": "1 Si at 1.74 Å, 1 Mo at 1.85 Å (Si–N–Mo 121°) and 2 Li at 2.11 and 2.15 Å"}, "shortest_distances_of_other_pairs_Å": {"Li–Li": 3.13, "Li–Mo": 3.13, "Li–Si": 3.13, "Mo–Si": 3.13}, "lowest_mixture_of_other_formulas": [{"formula": "LiSi2N3", "space_group": "Cmc2_1", "share_of_atoms": 0.375, "formation_energy_eV_per_atom": -1.322, "structure_is_from": "the Materials Project"}, {"formula": "LiMo2N3", "space_group": "P6_3/mcm", "share_of_atoms": 0.307, "formation_energy_eV_per_atom": -0.772, "structure_is_from": "our own calculations"}, {"formula": "Li6MoN4", "space_group": "P4_2/nmc", "share_of_atoms": 0.25, "formation_energy_eV_per_atom": -0.863, "structure_is_from": "the Materials Project"}, {"formula": "N2", "space_group": "Pa-3", "share_of_atoms": 0.068, "formation_energy_eV_per_atom": -0.016, "structure_is_from": "the Materials Project"}], "energy_above_that_mixture_meV_per_atom": 70}, "notes_on_the_results": {"notes": ["Through its 4 N, each Li shares corners with 4 Li (Li–N–Li 94°), 4 Mo and 4 Si. Through its 4 N, Mo shares corners with 8 Li and 4 Si. Through its 4 N, Si shares corners with 8 Li and 4 Mo.", "No moments survive from a start with parallel spins.", "The band gap is indirect, from a point near k = (0.02, 0.34, 1) to the zone-boundary point k = (0, 0, 1). The least direct gap lies at the zone-boundary point k = (0, 0, 1). Here k is in the reciprocal axes of the conventional cell."]}, "run_times": {"relaxation_and_ground_state": ["The learned potential PET-MAD, first guess at the structure, which DFT may not use (8 atoms): 9 s on 4 vCPUs (Intel Xeon).", "r²SCAN single point, 2 runs (8 atoms): 14 s (5×5×5 k-mesh, spin-polarised) and 15 s (432 k-points) on 4 vCPUs (Intel Xeon).", "r²SCAN relaxation (8 atoms, 5×5×5 k-mesh, 6 steps): 13 s on 4 vCPUs (Intel Xeon).", "r²SCAN single point with band energies, 3 runs (8 atoms, 5×5×5 k-mesh): from 9 s (bands at 23 k-points) to 14 s (bands at 30 k-points) on 4 vCPUs (Intel Xeon), summing to 37 s.", "Together these used 5.9 vCPU-minutes."]}}